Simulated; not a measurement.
{"formula": "La4CuAu2Sb8", "space_group": "I-42m", "property": "relaxed structure and formation energy", "method": {"name": "r²SCAN+rVV10", "program": "dft"}, "notes": ["A learned potential took the relaxation's first steps, and DFT finished it. No distortion of lower symmetry was looked for, except any that an order of spins or orbitals brings, so the crystal may be unstable against one.", "The values with spin–orbit coupling rest on a further run, with no atom moved. All the others leave it out.", "The hull is built from a list of measured and predicted phases of these elements, in the same method. Most of those were relaxed by a learned potential and then loosely by DFT, which in a few left the potential's cell as it was.", "In our tests the cohesive energies of 22 transition metals missed by 0.4 eV per atom on average, and a compound carries its elements' errors in proportion.", "The states at the Fermi level are averaged over about 0.1 eV.", "A label such as Sb1 counts that element's sites, in the structure's order.", "The formation energy is relative to double hcp La, fcc Cu, fcc Au and rhombohedral Sb.", "Our list of phases has no other structure of this formula, so none was compared."], "structure": {"cell": {"a": 6.318, "c": 20.369}, "sites": [["La", "8i", 0.2506, 0.2506, 0.1232], ["Cu", "2a", 0, 0, 0], ["Au", "4c", 0, 0.5, 0], ["Sb", "4d", 0, 0.5, 0.25], ["Sb", "4e", 0, 0, 0.2498], ["Sb", "8i", 0.2483, 0.2483, 0.923]], "relaxed_in": "r²SCAN+rVV10", "before_relaxation": {"source": "a calculated one, made by putting other elements into a structure from the Materials Project or the Crystallography Open Database and relaxing it with the learned potential PET-OMat", "space_group": "I-42m", "cell": {"a": 6.328, "c": 20.643}, "sites": [["La", "8i", 0.2492, 0.2492, 0.1236], ["Cu", "2a", 0, 0, 0], ["Au", "4c", 0, 0.5, 0], ["Sb", "4d", 0, 0.5, 0.25], ["Sb", "4e", 0, 0, 0.2499], ["Sb", "8i", 0.2497, 0.2497, 0.9208]]}}, "values": {"formation_energy_eV_per_atom": -0.895, "energy_above_hull_meV_per_atom": 21, "cohesive_energy_eV_per_atom": 4.3, "band_gap_eV": 0.0, "states_at_fermi_level_per_eV_per_atom": 0.39, "unenhanced_sommerfeld_coefficient_mJ_per_K2_per_mol_of_atoms": 0.92, "density_g_per_cm3": 8.12, "volume_Å3_per_atom": 27.1, "magnetic_order": "none", "formation_energy_with_spin_orbit_eV_per_atom": -0.904, "band_gap_with_spin_orbit_eV": 0.0, "states_at_fermi_level_with_spin_orbit_per_eV_per_atom": 0.36, "dimensions_of_bonding": 3, "is_polar": false, "nearest_neighbours_Å": {"Cu–Sb": 2.72, "Au–Sb": 2.73, "Sb–Sb": 3.16, "La–Sb": 3.29}, "neighbours": {"La": "8 Sb at 3.29 to 3.42 Å, 2 Au at 3.36 Å and 1 Cu at 3.36 Å [1 more Sb at 4.08 Å]", "Cu": "4 Sb at 2.72 Å, 4 Au at 3.16 Å and 4 La at 3.36 Å", "Au": "4 Sb at 2.73 Å, 2 Cu at 3.16 Å and 4 La at 3.36 Å", "Sb1": "4 Sb at 3.16 Å and 4 La at 3.42 Å", "Sb2": "4 Sb at 3.16 Å and 4 La (2 at 3.41 and 2 at 3.42 Å)", "Sb3": "1 Cu at 2.72 Å, 2 Au at 2.73 Å and 4 La (2 at 3.29 and 2 at 3.30 Å)"}, "lowest_mixture_of_other_formulas": [{"formula": "La3Au3Sb4", "space_group": "I-43d", "share_of_atoms": 0.444, "formation_energy_eV_per_atom": -1.086, "structure_is_from": "the Materials Project"}, {"formula": "La4Cu3Sb8", "space_group": "I-42m", "share_of_atoms": 0.333, "formation_energy_eV_per_atom": -0.885, "structure_is_from": "the Materials Project"}, {"formula": "LaSb2", "space_group": "Cmce", "share_of_atoms": 0.133, "formation_energy_eV_per_atom": -1.043, "structure_is_from": "the Materials Project"}, {"formula": "Sb", "share_of_atoms": 0.089}], "energy_above_that_mixture_meV_per_atom": 21}, "notes_on_the_results": {"notes": ["No lower state came from starting with parallel spins."], "on_the_method": {"known_error": "On compounds with a large volume per atom in our tests, it missed measured formation enthalpies by 0.06 eV per atom and volumes by 1.7% on average. Its competing phases and elements may have used any of our builds. Put on one zero, their energies agreed within 0.13 meV per atom in nine of ten, but about one magnetic run in fifty ended in another state."}}, "run_times": {"relaxation_and_ground_state": ["The learned potential PET-MAD, first guess at the structure, which DFT may not use (15 atoms): 11 s on 4 vCPUs (AMD EPYC).", "r²SCAN+rVV10 single point, 2 runs (15 atoms): 21 s (100 k-points, light settings) and 31 s (32 k-points, spin-polarised) on 4 vCPUs (AMD EPYC).", "r²SCAN+rVV10 single point, 3 runs (15 atoms): from 15 s (100 k-points, spin-polarised, light settings) to 17 s (243 k-points) on 16 vCPUs (AMD EPYC), summing to 47 s.", "r²SCAN+rVV10 relaxation (15 atoms, 100 k-points, 6 steps): 28 s on 16 vCPUs (AMD EPYC).", "r²SCAN+rVV10 single point with band energies (15 atoms, 147 k-points, bands at 60 k-points): 34 s on 16 vCPUs (AMD EPYC).", "r²SCAN+rVV10 single point with density of states (15 atoms, 75 k-points, 600-point k-mesh for the density of states): 24 s on 16 vCPUs (AMD EPYC).", "r²SCAN+rVV10+SOC single point with density of states (15 atoms, 75 k-points, 600-point k-mesh for the density of states): 85 s on 16 vCPUs (AMD EPYC).", "Together these used 62 vCPU-minutes."]}}